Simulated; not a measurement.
{"formula": "K3CuP2S7", "space_group": "P2_1/c", "property": "effective masses", "method": {"name": "r²SCAN+rVV10 without spin–orbit coupling or phonons, as the bare bands' conductivity masses, averaged over each edge's carriers at 300 K", "program": "The DFT code and BoltzTraP2 26.3.1", "known_error": "We have no test on bands as narrow as its holes', whose masses depend strongly on the functional, and whose real carriers often hop as small polarons, while in our tests the electrons' masses of 12 semiconductors were 8% off HSE06's."}, "notes": ["A carrier's mass is the harmonic mean over directions.", "The distance to the next band is the least at one k-point, among the states within 0.1 eV of the edge.", "A density-of-states mass gives the effective density of states at 300 K, and can lie under the conductivity mass where a band isn't parabolic.", "Spin–orbit coupling splits a degenerate valence top, and can make the holes' density-of-states mass lighter.", "Values are capped at 50 mₑ. A heavier mass is only rough, and the interpolation's noise can make it far too light.", "Coordinates of k are in the reciprocal axes of the conventional cell.", "The remaining notes are on the crystal's structure and ground state.", "r²SCAN+rVV10 puts Cu's and Ag's filled d levels too high, so such a compound's gap is typically 0.6 to 1.1 eV too narrow, and can close."], "values": {"electron_mass_mₑ": 1.9, "electron_masses_by_direction_mₑ": {"along b": 1.4, "at 11° from c": 1.4, "at 11° from the normal to the bc plane": 5.4}, "electron_density_of_states_mass_mₑ": 2.0, "effective_density_of_conduction_states_at_300_K_per_cm3": 7.1e+19, "conduction_bottom_at": "zone-boundary point k = (0.5, 0, 0)", "distance_to_the_next_conduction_band_eV": 0.01, "hole_mass_mₑ": 14, "hole_masses_by_direction_mₑ": {"along b": 6.2, "at 9° from a": 24, "at 9° from the normal to the ab plane": "over 50"}, "hole_density_of_states_mass_mₑ": 10, "effective_density_of_valence_states_at_300_K_per_cm3": 8e+20, "valence_top_at": "zone-boundary point k = (0.5, 0.5, 0)", "distance_to_the_next_valence_band_eV": 0.0}, "structure": {"cell": {"a": 15.021, "b": 6.671, "c": 12.943, "beta": 99.42}, "sites": [["K", "4e", 0.0274, 0.2227, 0.4042], ["K", "4e", 0.1972, 0.7366, 0.8175], ["K", "4e", 0.4276, 0.133, 0.8399], ["Cu", "4e", 0.3033, 0.5186, 0.0643], ["P", "4e", 0.146, 0.2404, 0.6702], ["P", "4e", 0.3385, -0.0012, 0.1148], ["S", "4e", 0.0123, 0.1949, 0.1492], ["S", "4e", 0.1635, 0.5205, 0.0919], ["S", "4e", 0.1918, 0.0147, 0.0854], ["S", "4e", 0.209, 0.2354, 0.8183], ["S", "4e", 0.3615, 0.7052, 0.5042], ["S", "4e", 0.3848, 0.5991, 0.7592], ["S", "4e", 0.3957, 0.2366, 0.581]], "relaxed_in": "r²SCAN+rVV10", "starting_structure": "a calculated one from the Materials Project"}, "ground_state": {"method": "r²SCAN+rVV10", "program": "dft", "energy_above_hull_meV_per_atom": 0, "magnetic_order": "none"}, "notes_on_the_results": {"notes": ["Holes, whose edge lies at the zone-boundary point k = (0.5, 0.5, 0): 6.18 mₑ along b, 24.1 at 9° from a and 80 at 9° from the normal to the ab plane, with a harmonic mean of 13.9. Their density-of-states mass, with all bands and valleys, is 10.0 mₑ. Two bands meet at the edge, to within 5 meV."]}, "run_times": {"this_property": ["r²SCAN+rVV10 single point with band energies, 7 runs (52 atoms, 8 k-points): from 14 s (bands at 5 k-points) to 3.3 min (bands at 320 k-points) on 16 vCPUs (AMD EPYC), summing to 11 min.", "BoltzTraP2, band interpolation and Boltzmann transport (52 atoms, 18 bands, 378 irreducible k-points): 12 s on 4 vCPUs (AMD EPYC).", "Together these used 2.8 vCPU-hours."]}}